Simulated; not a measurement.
{"material": "amorphous Si₈₃Ba₁₇ oxide", "family": "silicate glasses and oxynitrides", "design": {"base": "Si", "second": "Ba", "second_percent": 17, "third": null, "third_percent": 0, "fourth": null, "fourth_percent": 0, "nitrogen": 0}, "nominal_atomic_percent": {"Ba": 6.01, "O": 64.66, "Si": 29.33}, "method": "One cell of this glass, which learned potentials quenched from the melt and DFT then relaxed. One cell's values scatter about the glass's. Springs kept the hot anions from pairing. So fast a quench leaves more disorder than a real glass has, and the composition may really crystallise or unmix. VASP then calculated the cells in r²SCAN+rVV10 at one k-point, without spin. A cell counts as relaxed if no force is over 0.15 eV/Å. A learned potential proposes how the ions follow a strain or a field, and directions in which it slides are pinned. That can leave one cell's modulus a fifth too high. The moduli are Voigt's averages, an upper bound. Neighbours are counted within 1.32 times the cation's usual distance to its three nearest anions, and their means are over the cations. The mean bond length averages each kind of bond's median. The formation energy is from the elements' crystals and molecules, whose runs had their own cutoff and k-meshes, with no correction. The electrons' responses are plain r²SCAN's. The spectrum is of independent electrons on a finer mesh, with the empty bands raised by HSE06's shift. Tauc's line is fitted where α is 30,000 to 200,000 per cm, and no gap is given where it ends well below the cells' lowest transitions. The index is at 633 nm, from ε∞ in a finite field, with that spectrum's dispersion.", "check_against_measurements": {"summary": "Against measurements on dense films and bulk glasses of oxides and oxynitrides, this method's mean error, and its root-mean-square error in a change, were: density 1% low and 5% (45 cases); Young's modulus 18% low and 21% (29 cases); index 1% high and 3% (34 cases); dielectric constant κ 3% low and 37% (76 cases); Tauc gap 13% low and 23% (31 cases, and 1 with no value). Over amorphous materials of all sorts, they were 1% high and 2% for 50 bond lengths, and 1% high and 13% for 53 coordination numbers. No formation energy or thermal conductivity was compared.", "properties": {"density": {"bar": "met", "least_change_taken_as_resolved": "12%"}, "Young's modulus": {"bar": "missed, with an error in a change of 21% (23% among films), against a bar of 11% and 64% for predicting no change", "least_change_taken_as_resolved": "26%"}, "refractive index": {"bar": "missed, with an error in a change of 4.1% among films, against a bar of 3.5% and 19% for predicting no change", "least_change_taken_as_resolved": "7%"}, "dielectric constant κ": {"bar": "missed, with an error in a change of 37% (45% among films), against a bar of 15% and 90% for predicting no change", "least_change_taken_as_resolved": "45%"}, "Tauc gap": {"bar": "missed, with an error in a change of 23%, against a bar of 9% and 39% for predicting no change", "least_change_taken_as_resolved": "26%"}, "mean bond length": {"bar": "missed, with an error in a change of 2.7% among films, against a bar of 2% and 22% for predicting no change", "least_change_taken_as_resolved": "4%"}, "mean coordination number": {"bar": "missed, with an error in a change of 13% (15% among films), against a bar of 10% and 69% for predicting no change", "least_change_taken_as_resolved": "17%"}}}, "atoms_in_the_cell": {"Ba": 6, "O": 64, "Si": 29}, "density_g_per_cm3": 2.954, "youngs_modulus_gpa": 64.022, "mean_coordination": 4.514, "mean_bond_length_angstrom": 1.927, "formation_energy_ev_per_atom": -3.052, "static_dielectric_constant": 5.851, "refractive_index": 1.546, "tauc_gap_ev": 6.085, "bulk_modulus_gpa": 34.678, "shear_modulus_gpa": 26.848, "electronic_dielectric_constant": 2.358, "hse06_gap_between_levels_at_gamma_ev": 5.279, "failures": [], "structure_from_the_learned_potential": {"cubic_cell_side_angstrom": 11.519, "positions_angstrom": {"Ba": [[6.636, 9.82, 4.773], [3.263, 4.294, 4.099], [7.28, 8.085, 8.707], [7.032, 6.454, 2.142], [3.118, 8.363, 2.937], [10.23, 1.552, 5.433]], "O": [[10.764, 0.11, 1.366], [8.936, 1.005, 7.887], [1.865, 6.61, 1.51], [7.282, 5.63, 5.122], [5.308, 7.194, 4.135], [3.69, 0.097, 1.296], [1.425, 10.19, 1.3], [0.958, 4.386, 0.123], [7.364, 5.648, 8.946], [4.993, 7.337, 10.407], [4.987, 4.825, 11.414], [8.578, 4.146, 7.088], [0.97, 9.506, 5.959], [7.517, 2.49, 2.764], [9.897, 5.076, 9.325], [8.393, 8.465, 3.314], [7.858, 0.664, 4.685], [4.319, 3.273, 6.968], [2.565, 5.125, 7.091], [0.973, 2.04, 1.235], [10.852, 7.405, 3.754], [2.726, 5.995, 10.572], [2.992, 1.943, 3.824], [5.713, 0.651, 3.054], [4.564, 0.709, 9.992], [0.612, 0.829, 3.568], [8.908, 3.602, 4.555], [10.201, 2.334, 2.715], [5.749, 9.802, 10.314], [1.825, 0.768, 5.875], [4.44, 0.72, 6.525], [3.042, 3.733, 1.419], [10.305, 10.775, 6.686], [10.437, 9.926, 4.253], [8.907, 4.699, 2.072], [4.904, 5.612, 6.198], [2.872, 10.371, 7.491], [10.128, 7.773, 9.321], [6.169, 0.085, 0.542], [2.618, 2.509, 10.675], [9.531, 10.201, 9.06], [5.893, 2.417, 5.009], [10.353, 8.121, 6.211], [7.7, 10.213, 7.144], [9.934, 5.66, 5.582], [5.136, 2.355, 1.006], [0.202, 6.593, 10.82], [11.174, 9.755, 10.951], [0.899, 6.45, 5.63], [6.429, 7.805, 6.434], [0.586, 9.396, 8.559], [2.341, 7.777, 7.403], [10.56, 9.034, 1.787], [2.812, 10.694, 3.95], [5.209, 4.601, 2.514], [2.572, 1.279, 8.359], [8.154, 3.055, 9.356], [4.533, 5.237, 8.857], [3.416, 9.325, 11.434], [5.464, 8.452, 1.265], [6.504, 1.994, 7.573], [0.399, 6.161, 8.201], [2.146, 11.485, 10.638], [7.144, 0.54, 9.665]], "Si": [[1.709, 9.272, 7.393], [4.304, 5.84, 10.345], [9.945, 8.689, 3.237], [5.14, 0.837, 1.546], [8.886, 3.378, 2.874], [1.467, 5.958, 0.133], [1.874, 3.129, 0.47], [11.338, 10.165, 0.971], [5.978, 6.632, 5.48], [8.991, 10.892, 7.691], [8.574, 4.801, 5.606], [7.658, 1.703, 8.649], [2.995, 1.142, 9.906], [4.671, 3.894, 1.214], [10.907, 6.32, 9.462], [10.878, 6.878, 5.269], [2.692, 10.685, 0.413], [10.891, 9.59, 5.76], [10.781, 9.269, 9.488], [11.403, 1.353, 2.203], [4.149, 4.831, 7.373], [2.913, 0.419, 7.019], [6.813, 1.568, 3.903], [5.329, 2.087, 6.492], [5.905, 11.437, 10.483], [4.939, 8.718, 11.327], [8.445, 4.553, 8.717], [2.205, 0.618, 4.198], [1.556, 6.377, 7.133]]}}, "structure_relaxed_by_dft": {"cubic_cell_side_angstrom": 11.439, "positions_angstrom": {"Ba": [[6.609, 9.756, 4.686], [3.125, 4.467, 3.991], [7.241, 8.075, 8.611], [6.961, 6.384, 2.062], [3.156, 8.378, 2.897], [10.378, 1.702, 5.502]], "O": [[10.629, 0.086, 1.411], [8.891, 1.058, 7.783], [1.887, 6.48, 1.631], [7.069, 5.45, 5.102], [5.222, 7.14, 4.065], [3.705, 0.045, 1.278], [1.397, 10.128, 1.3], [0.904, 4.336, 0.167], [7.255, 5.63, 9.03], [4.941, 7.266, 10.292], [4.987, 4.775, 11.356], [8.447, 4.13, 7.134], [1.001, 9.445, 5.854], [7.531, 2.482, 2.714], [9.794, 5.055, 9.371], [8.312, 8.361, 3.247], [7.955, 0.639, 4.614], [4.298, 3.264, 6.82], [2.444, 4.995, 7.083], [0.984, 1.943, 1.193], [10.743, 7.279, 3.712], [2.701, 5.935, 10.579], [2.95, 2.057, 3.832], [5.747, 0.618, 3.037], [4.564, 0.729, 9.918], [0.645, 0.799, 3.555], [8.858, 3.568, 4.588], [10.21, 2.371, 2.752], [5.678, 9.723, 10.197], [1.823, 0.771, 5.836], [4.459, 0.696, 6.446], [3.025, 3.684, 1.396], [10.242, 10.772, 6.524], [10.413, 9.818, 4.109], [8.915, 4.74, 2.142], [4.706, 5.706, 6.182], [2.902, 10.267, 7.417], [10.043, 7.745, 9.317], [6.185, 0.053, 0.526], [2.598, 2.518, 10.566], [9.475, 10.157, 8.892], [5.972, 2.376, 4.968], [10.266, 8.134, 6.155], [7.621, 10.197, 7.026], [9.681, 5.717, 5.64], [5.127, 2.305, 0.992], [0.191, 6.588, 10.864], [11.095, 9.795, 10.825], [0.782, 6.323, 5.645], [6.451, 7.729, 6.332], [0.592, 9.331, 8.453], [2.316, 7.673, 7.321], [10.471, 8.886, 1.682], [2.919, 10.699, 3.927], [5.177, 4.536, 2.535], [2.581, 1.276, 8.27], [8.086, 3.024, 9.388], [4.444, 5.115, 8.809], [3.348, 9.214, 11.332], [5.426, 8.409, 1.228], [6.438, 2.025, 7.564], [0.378, 6.121, 8.252], [2.142, 11.409, 10.545], [7.14, 0.488, 9.568]], "Si": [[1.719, 9.186, 7.297], [4.271, 5.762, 10.281], [9.868, 8.567, 3.147], [5.153, 0.791, 1.539], [8.878, 3.386, 2.896], [1.451, 5.898, 0.227], [1.849, 3.084, 0.46], [11.231, 10.089, 0.952], [5.873, 6.576, 5.42], [8.93, 10.869, 7.536], [8.41, 4.738, 5.631], [7.617, 1.706, 8.599], [2.993, 1.146, 9.819], [4.656, 3.833, 1.225], [10.81, 6.295, 9.51], [10.716, 6.834, 5.254], [2.664, 10.597, 0.397], [10.844, 9.567, 5.633], [10.708, 9.244, 9.384], [11.332, 1.32, 2.207], [4.048, 4.778, 7.309], [2.938, 0.399, 6.947], [6.878, 1.533, 3.863], [5.327, 2.078, 6.413], [5.889, 11.346, 10.39], [4.882, 8.639, 11.208], [8.338, 4.536, 8.768], [2.243, 0.675, 4.167], [1.483, 6.284, 7.127]]}}, "run_times": ["melt and quench on the learned potential PET-MAD-S 1.6 (with VASP's single points, to correct its pressure), 6 runs (99 atoms): 6,414 to 7,757 s each on 4 vCPUs (AMD EPYC).", "r²SCAN+rVV10 relaxation in VASP, 6 runs (99 atoms): 359 to 2,047 s each on 16 vCPUs (AMD EPYC, Intel Xeon).", "r²SCAN response to a field in VASP, 4 runs (99 atoms): 1,266 to 3,124 s each on 16 vCPUs (AMD EPYC, Intel Xeon).", "r²SCAN response to a field in VASP (again, by damped steps, as the Born charges had missed their sum rule), 3 runs (99 atoms): 2,363 to 4,620 s each on 16 vCPUs (AMD EPYC).", "r²SCAN+rVV10 force constants in VASP, 4 runs (99 atoms): 563 to 1,039 s each on 16 vCPUs (AMD EPYC).", "r²SCAN+rVV10 elastic constants in VASP, 6 runs (99 atoms): 1,166 to 1,891 s each on 16 vCPUs (AMD EPYC).", "HSE06 levels in VASP, 4 runs (99 atoms): 195 to 271 s each on 16 vCPUs (AMD EPYC, Intel Xeon).", "r²SCAN optical spectrum in VASP, 4 runs (99 atoms): 754 to 1,444 s each on 16 vCPUs (AMD EPYC)."]}